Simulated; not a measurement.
{"formula": "Pb6S5", "space_group": "C2/m", "property": "surface energy and work function", "of": {"face": "(1 3 1)", "termination": "Pb6S5, with Pb6S5 at 2.92 Å beneath it as cut"}, "method": {"name": "r²SCAN+rVV10 on a slab", "program": "dft", "known_error": "In our r²SCAN tests, work functions were 0.2 eV too low on average and up to 0.7 (37 faces of 16 crystals), and five elements' mean surface energies within 21% of measurement; compounds' are untested."}, "notes": ["The surface stress is rough: in our test on one face of a metal, it went from 0.8 to 1.9 N/m with the mesh and the thickness.", "The cut breaks 9.8 Pb–S (2.93 to 2.99 Å) bonds per nm², for the two new faces together.", "The slab is bare and stoichiometric. A learned potential (PET-OMat) chose its cut and starting positions, from which r²SCAN+rVV10 relaxed it, with its middle held. A reconstruction may have been missed, and no other thickness was tried.", "The values leave out spin–orbit coupling."], "caution": "Some of these results are doubtful; see the notes after them.", "values": {"surface_energy_J_per_m2": 0.34, "work_function_eV": null, "tensile_surface_stress_averaged_over_directions_N_per_m": -0.2, "outer_atoms_move_out_from_slab_middle_A": {"S": {"least": -0.29, "greatest": -0.13}, "Pb": -0.2}}, "structure": {"cell": {"a": 7.131, "b": 12.358, "c": 7.203, "beta": 109.28}, "sites": [["Pb", "4i", 0.2595, 0, 0.748], ["Pb", "8j", 0.2384, 0.3404, 0.7402], ["S", "2a", 0, 0, 0], ["S", "4g", 0, 0.3262, 0], ["S", "4h", 0, 0.1658, 0.5]], "relaxed_in": "r²SCAN+rVV10", "starting_structure": "a calculated one from the Alexandria database", "slab": {"atoms": 44, "thickness_A": 11.7, "surface_cell": {"a": 9.26, "b": 11.69, "gamma": 108.8}}}, "ground_state": {"method": "r²SCAN+rVV10", "program": "dft", "energy_above_hull_meV_per_atom": 100, "magnetic_order": "none"}, "notes_on_the_results": {"notes": ["The crystal has next to no gap, but the slab has one of 0.27 eV, and its Fermi level is taken at the middle of that. So its levels are unreliable, and aren't given as values.", "The atoms of so soft a crystal can stay where the learned potential left them, with forces under the limit, so the outer atoms' moves are unsure.", "The remaining notes are on the crystal's structure and ground state.", "Spin–orbit coupling takes the ground state's density of states at the Fermi level from 0.05 to 0.11 per eV per atom."]}, "run_times": {"this_property": ["The learned potential PET-OMat, first guess at the structure, which DFT may not use (11 atoms): 12 s on 4 vCPUs (AMD EPYC).", "The learned potential PET-OMat, screening and relaxations of candidate slabs, 3 runs (at most 112 atoms): from 44 s (1 face) to 7.3 min (17 faces) on 16 vCPUs (AMD EPYC), summing to 9.9 min.", "r²SCAN+rVV10 relaxation in a fixed cell, 3 runs (44 atoms, cell with vacuum): from 87 s (16 k-points, 8 steps) to 1.8 min (15 k-points, 10 steps) on 16 vCPUs, summing to 4.8 min.", "r²SCAN+rVV10 single point, 6 runs: from 38 s (11 atoms, 805 k-points) to 76 s (22 atoms, 385 k-points) on 16 vCPUs, summing to 5.3 min.", "r²SCAN+rVV10 single point with band energies, 3 runs (44 atoms, cell with vacuum): from 43 s (35 k-points, bands at 17 k-points) to 2.3 min (30 k-points, bands at 14 k-points) on 16 vCPUs, summing to 4.7 min.", "Together these used 6.6 vCPU-hours.", "These runs were for 3 cuts of its faces together."]}}